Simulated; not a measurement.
{"formula": "Pd2TiSb", "space_group": "P4/mmm", "property": "Mössbauer parameters", "of": {"nucleus": "121Sb"}, "method": {"name": "r²SCAN", "program": "dft", "known_error": "In our tests its isomer shifts missed 16 measured ones by 0.5 mm/s on average, and its quadrupole couplings missed 83 measured ones of various elements, three of them Sb's, by 10% in the median."}, "notes": ["The parameters are for atoms at rest. Velocities are for the γ ray of 37.13 keV. The coupling is eQVzz, for the ground level's tabulated quadrupole moment Q of −543 mb (Stone, IAEA, INDC(NDS)-0833, 2021).", "The isomer shift is against InSb, from the density at the nucleus by a straight line that is fitted to the measured shifts of 16 sites. In our tests that line put InSb itself at +0.47 mm/s, and not at zero. How well it ranks similar crystals hasn't been tested.", "Spin–orbit coupling is left out, which can move the gradients at and beside Sb. In our tests it moved some heavy elements' by next to nothing, and Bi's in Bi₂Se₃ by over half."], "structure": {"cell": {"a": 4.023, "c": 4.115}, "sites": [["Pd", "2e", 0, 0.5, 0.5], ["Ti", "1a", 0, 0, 0], ["Sb", "1c", 0.5, 0.5, 0]], "relaxed_in": "r²SCAN", "starting_structure": "a calculated one from the Alexandria database"}, "values": {"sites": {"Sb": {"isomer_shift_mm_per_s": 1.48, "quadrupole_coupling_mm_per_s": -8.52, "Vzz_1e21_V_per_m2": 19.4, "asymmetry": 0, "Vzz_axis": "along c"}}}, "ground_state": {"method": "r²SCAN", "program": "dft", "energy_above_hull_meV_per_atom": 129, "magnetic_order": "none"}, "notes_on_the_results": {"notes": ["By Löwdin's projections, Sb's valence shell holds 1.57 s and 3.58 p electrons, of which the p orbital along the axis of Vzz holds 1.10 electrons, and the two across it 1.24 each on average. These counts move charge from anions to cations, so they compare only between sites with like neighbours, and to about 0.03 electron. In our tests an imbalance of under 0.2 electron followed the gradient poorly. In a few test crystals an s electron was worth about −19 mm/s of shift, and a p electron +1."]}, "run_times": {"this_property": ["r²SCAN single point with electric field gradients (4 atoms, 14,896 k-points): 23 s on 16 vCPUs (Intel Xeon).", "r²SCAN single point with electric field gradients (4 atoms, 5,600 k-points): 42 s on 4 vCPUs (Intel Xeon).", "r²SCAN single point (4 atoms, 3,136 k-points): 33 s on 4 vCPUs (Intel Xeon).", "Together these used 11 vCPU-minutes."]}}